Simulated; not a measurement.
{"material": "amorphous SiO₂/largely crystalline HfO₂ with an oxide layer of 50% Ga and 50% Nb", "family": "dipole layers between amorphous silica and largely crystalline hafnia", "design": {"dopant": "Ga", "codopant": "Nb", "share": 50}, "added_cations_1e14_per_cm2": {"Ga": 3.63, "Nb": 3.63}, "method": "Learned potentials made this structure. NEP89 quenched the two films, and PET-MAD relaxed them, and then, with every mass set to 25 u, melted the middle of the stack at 5000 K, held it at 3200 K for 4.5 ps, cooled it to 1400 K in 9 ps and then to 100 K, and relaxed it. r²SCAN at 500 eV (PAW, Γ point, dipole correction) then relaxed it for up to 12 steps, towards 0.12 eV/Å. Atoms tagged 0 stayed where the potentials put them, and those tagged 2 moved as one body. The undoped stacks' and crystalline oxides' values were calculated beforehand in the DFT code, with the same PAW files. A threshold shift is the vacuum step of a blank, which is the same stack with a layer of HfO₂, less this stack's.", "check_against_measurements": "This method missed its check: for six elements, differences between mean shifts were 0.32 V off, where 0.25 was allowed and predicting no change gives 0.44. That supports a large change's direction, and not its size. The other quantities are unchecked. No measured shift was compared for Ga. No measured shift was compared for Nb.", "limits": "There is no silicon channel, gate metal or fixed charge, and the layer was put at the interface by hand. The potentials have no explicit long-range electrostatics. PET-MAD's energies favour large dipoles more than r²SCAN's do, so it probably exaggerates differences between layers. The slab's free faces can set its gap. The melt's height is fixed by an assumed volume for each oxide, which the added thickness mostly repeats.", "note": "This is one small glass. Its step scatters from glass to glass by 0.6 to 1.2 V, depending on the layer, so only the mean of many is a prediction. A state's shares are as the DFT code divides it among the atoms, and another division would give other shares.", "zero_of_the_shifts": "The blank only adds HfO₂ to HfO₂, which should shift nothing, yet its vacuum step lies 0.26 ± 0.05 V from that of the stack with no layer, for an unknown cause. So the zero of these shifts is unsure by about that much, and those from the blank were mostly more negative than the measured ones. This layer's mean shift is negative from the blank and positive from the stack with no layer, so the calculation doesn't show which way it moves a threshold.", "threshold_shift_of_all_cells_V": {"mean": -0.053, "standard_error": 0.07, "cells": 127, "mean_from_the_stack_with_no_layer": 0.209}, "r2SCAN": {"vacuum_step_hafnia_less_silica_eV": -1.348, "slab_gap_eV": 3.642, "highest_filled_state_shares": {"O": 0.94, "Si": 0.0, "Hf": 0.05, "Ga": 0.0, "Nb": 0.0}, "lowest_empty_state_shares": {"O": 0.32, "Si": 0.0, "Hf": 0.05, "Ga": 0.01, "Nb": 0.62}, "threshold_shift_V": 0.294, "largest_force_left_eV_per_angstrom": 0.518, "dopants": {"Ga": {"effective_coordination_number": 3.86, "oxygen_bond_angstrom": 1.841, "share_of_its_oxygens_on_Si": 0.13, "share_of_its_oxygens_on_Hf": 0.6}, "Nb": {"effective_coordination_number": 4.95, "oxygen_bond_angstrom": 1.949, "share_of_its_oxygens_on_Si": 0.16, "share_of_its_oxygens_on_Hf": 0.58}}, "Si_O_Si_bridges": 46, "oxygens_on_one_Si": 4, "O_O_bonds": 0}, "structure_from_the_learned_potentials": {"cell_angstrom": [10.5, 10.5, 29.0], "elements": "O Si O O O Si Si Si Si O O Si O O Si O O Si O O O Si O O O O O Si Si Si O O O O O Si O Si O Si O O O Si Si O O O Si Si O O Si O Si O O O O O O Si O O Si O O O O O O Si Hf O O Hf O Hf O Hf O O Hf O Hf O O O O O Hf Hf Hf O O Hf O O O Hf O Hf O Hf O O O O Hf Hf Hf Hf O Hf O O O Hf O O O O O Hf O Hf O O O O Hf O O O O Hf O O O O O Hf O O O O O O O Ga O Ga O Nb O O Nb Nb O Ga O O Ga O O O Nb O", "tags": "000101101000011110101101111000110100010111000001100111101000011001010111222211211122221111112221221122221111221112222112212122111112211121222211111111111111111111111111", "positions_angstrom": [[9.705, 2.914, 5.186], [5.353, 4.503, 6.597], [2.316, 9.972, 5.711], [6.103, 3.543, 10.468], [0.91, 6.389, 7.527], [9.192, 6.122, 11.641], [6.111, 0.227, 11.48], [0.956, 6.766, 5.928], [1.558, 7.16, 11.478], [6.154, 0.969, 7.793], [7.594, 1.298, 5.624], [10.492, 2.656, 8.337], [0.578, 3.699, 7.241], [7.78, 8.521, 10.27], [4.778, 2.613, 10.782], [1.546, 7.338, 9.863], [2.657, 10.289, 10.083], [9.18, 1.547, 5.963], [5.654, 10.272, 9.982], [6.654, 5.392, 6.218], [1.142, 3.749, 11.619], [1.816, 10.08, 11.521], [1.204, 1.643, 8.714], [9.736, 2.092, 12.268], [7.963, 6.948, 12.335], [5.02, 1.399, 11.862], [9.133, 4.542, 11.938], [7.882, 5.614, 7.223], [3.874, 9.891, 6.248], [2.011, 6.292, 8.712], [0.133, 6.693, 12.042], [6.417, 6.207, 9.881], [5.508, 2.968, 6.08], [2.61, 5.965, 11.811], [10.183, 0.298, 5.613], [0.75, 9.684, 6.176], [4.953, 0.424, 5.545], [7.757, 7.1, 9.499], [9.308, 1.839, 7.561], [2.422, 4.535, 11.06], [7.481, 1.086, 11.726], [3.682, 3.611, 11.365], [0.666, 5.363, 5.104], [6.073, 1.426, 6.227], [3.725, 6.947, 6.41], [9.153, 5.271, 6.379], [5.13, 4.514, 8.218], [2.215, 4.86, 9.459], [10.108, 3.37, 11.354], [10.303, 4.247, 5.92], [4.221, 5.457, 5.952], [9.912, 3.207, 9.748], [1.256, 0.07, 9.164], [9.084, 9.268, 12.588], [6.313, 4.669, 9.328], [3.804, 10.355, 7.812], [7.801, 3.763, 18.33], [2.442, 7.147, 5.474], [4.506, 8.368, 6.173], [0.769, 9.697, 7.81], [0.193, 8.203, 5.711], [7.807, 8.542, 11.925], [6.404, 9.337, 12.299], [7.91, 7.113, 7.874], [4.909, 0.551, 8.762], [1.956, 8.573, 12.12], [7.689, 4.542, 8.444], [4.311, 1.93, 9.39], [3.37, 6.848, 8.006], [2.238, 0.418, 12.877], [9.071, 6.313, 10.036], [8.334, 1.683, 12.965], [0.865, 6.554, 23.457], [0.857, 2.552, 21.889], [0.865, 5.077, 22.073], [4.363, 1.3, 23.469], [8.353, 0.769, 18.973], [2.541, 10.188, 18.536], [2.615, 5.403, 23.889], [1.089, 2.553, 19.757], [8.433, 0.761, 14.31], [8.098, 8.925, 17.979], [6.113, 3.963, 22.363], [6.115, 0.152, 23.896], [0.862, 1.297, 23.469], [7.861, 10.33, 22.075], [6.082, 1.255, 19.936], [2.435, 6.469, 19.762], [2.499, 9.02, 20.223], [8.026, 8.212, 15.074], [4.202, 7.333, 19.668], [4.335, 2.322, 19.759], [7.864, 6.553, 23.46], [4.36, 7.801, 21.882], [0.863, 10.332, 22.068], [9.556, 4.855, 18.225], [2.612, 2.594, 23.844], [7.858, 2.553, 21.884], [0.723, 8.794, 18.171], [9.708, 10.415, 17.692], [6.116, 7.843, 23.837], [7.862, 1.302, 23.468], [4.364, 10.328, 22.08], [2.613, 3.962, 22.368], [9.663, 3.464, 20.155], [0.739, 0.858, 18.539], [2.665, 3.666, 20.232], [10.5, 7.022, 14.724], [6.113, 9.215, 22.365], [9.612, 9.218, 22.354], [6.445, 10.389, 18.449], [0.907, 7.889, 16.24], [0.628, 3.528, 17.99], [4.364, 6.548, 23.464], [2.607, 7.846, 23.834], [9.606, 2.598, 23.845], [7.859, 7.803, 21.874], [0.784, 7.562, 19.821], [3.767, 8.59, 18.135], [9.614, 5.408, 23.887], [4.362, 5.077, 22.074], [5.59, 6.971, 15.541], [9.614, 7.848, 23.824], [6.021, 4.971, 18.464], [4.36, 2.549, 21.884], [2.612, 9.214, 22.36], [2.676, 1.184, 19.946], [9.597, 6.302, 19.681], [7.65, 6.325, 17.79], [6.235, 9.001, 20.002], [7.892, 7.65, 19.734], [9.614, 0.154, 23.885], [6.114, 5.402, 23.888], [9.559, 8.836, 20.289], [8.979, 4.356, 16.124], [7.757, 2.469, 19.847], [2.609, 0.151, 23.888], [6.177, 6.389, 19.974], [7.863, 5.08, 22.072], [0.866, 7.802, 21.871], [6.11, 2.594, 23.838], [9.611, 3.965, 22.368], [6.042, 3.756, 20.228], [5.85, 9.088, 16.901], [1.711, 1.336, 15.689], [4.325, 1.487, 15.153], [6.814, 1.3, 16.842], [0.422, 10.331, 10.607], [0.167, 6.216, 17.196], [10.456, 5.338, 15.3], [6.291, 3.645, 16.088], [0.599, 2.655, 16.271], [4.386, 0.755, 18.085], [4.07, 8.086, 16.184], [2.424, 9.564, 16.336], [2.662, 6.956, 15.907], [7.042, 7.673, 16.455], [7.868, 2.764, 15.736], [7.732, 2.963, 13.842], [9.09, 9.548, 14.367], [4.072, 9.203, 14.646], [10.179, 9.564, 15.854], [5.106, 2.153, 16.69], [4.696, 6.327, 17.942], [9.474, 1.722, 16.608], [0.901, 3.888, 15.004], [2.948, 0.345, 14.739], [4.652, 3.377, 18.058]]}, "structure_after_r2SCAN": {"cell_angstrom": [10.5, 10.5, 29.0], "elements": "O Si O O O Si Si Si Si O O Si O O Si O O Si O O O Si O O O O O Si Si Si O O O O O Si O Si O Si O O O Si Si O O O Si Si O O Si O Si O O O O O O Si O O Si O O O O O O Si Hf O O Hf O Hf O Hf O O Hf O Hf O O O O O Hf Hf Hf O O Hf O O O Hf O Hf O Hf O O O O Hf Hf Hf Hf O Hf O O O Hf O O O O O Hf O Hf O O O O Hf O O O O Hf O O O O O Hf O O O O O O O Ga O Ga O Nb O O Nb Nb O Ga O O Ga O O O Nb O", "tags": "000101101000011110101101111000110100010111000001100111101000011001010111222211211122221111112221221122221111221112222112212122111112211121222211111111111111111111111111", "positions_angstrom": [[9.705, 2.914, 5.186], [5.353, 4.503, 6.597], [2.316, 9.972, 5.711], [6.129, 3.52, 10.461], [0.91, 6.389, 7.527], [9.193, 6.199, 11.642], [6.006, 0.188, 11.409], [0.956, 6.766, 5.928], [1.558, 7.186, 11.46], [6.154, 0.969, 7.793], [7.594, 1.298, 5.624], [10.492, 2.656, 8.337], [0.578, 3.699, 7.241], [7.709, 8.514, 10.206], [4.787, 2.618, 10.782], [1.558, 7.341, 9.853], [2.558, 10.322, 10.09], [9.18, 1.547, 5.963], [5.534, 10.172, 9.952], [6.654, 5.392, 6.218], [1.186, 3.643, 11.588], [1.618, 10.066, 11.437], [1.204, 1.643, 8.714], [9.599, 2.09, 12.108], [7.903, 6.964, 12.275], [4.963, 1.379, 11.853], [9.295, 4.628, 12.053], [7.882, 5.614, 7.223], [3.874, 9.891, 6.248], [2.011, 6.292, 8.712], [0.101, 6.851, 12.022], [6.4, 6.185, 9.878], [5.508, 2.968, 6.08], [2.531, 5.946, 11.849], [10.183, 0.298, 5.613], [0.75, 9.684, 6.176], [4.953, 0.424, 5.545], [7.732, 7.077, 9.482], [9.308, 1.839, 7.561], [2.423, 4.526, 11.058], [7.38, 1.059, 11.454], [3.729, 3.666, 11.348], [0.666, 5.363, 5.104], [6.073, 1.426, 6.227], [3.725, 6.947, 6.41], [9.153, 5.271, 6.379], [5.13, 4.514, 8.218], [2.204, 4.865, 9.467], [10.124, 3.395, 11.325], [10.303, 4.247, 5.92], [4.221, 5.457, 5.952], [9.914, 3.291, 9.719], [1.207, 0.069, 9.126], [8.958, 9.334, 12.482], [6.311, 4.652, 9.321], [3.804, 10.355, 7.812], [7.227, 3.761, 17.838], [2.442, 7.147, 5.474], [4.506, 8.368, 6.173], [0.769, 9.697, 7.81], [0.193, 8.203, 5.711], [7.71, 8.547, 11.844], [6.312, 9.327, 12.249], [7.91, 7.113, 7.874], [4.909, 0.551, 8.762], [1.951, 8.613, 12.074], [7.689, 4.542, 8.444], [4.32, 1.928, 9.396], [3.37, 6.848, 8.006], [1.75, 0.518, 12.752], [9.049, 6.293, 10.037], [8.127, 1.774, 12.686], [0.288, 6.592, 22.965], [0.279, 2.59, 21.397], [0.287, 5.115, 21.582], [3.785, 1.338, 22.978], [7.677, 0.727, 18.59], [1.928, 10.303, 17.961], [2.037, 5.442, 23.398], [0.522, 2.568, 19.338], [8.033, 0.891, 14.068], [7.463, 8.858, 17.572], [5.535, 4.001, 21.871], [5.537, 0.19, 23.404], [0.284, 1.335, 22.977], [7.283, 10.369, 21.583], [5.461, 1.303, 19.481], [1.967, 6.483, 19.324], [1.983, 9.034, 19.762], [7.465, 8.359, 14.705], [3.642, 7.475, 19.229], [3.761, 2.407, 19.259], [7.286, 6.591, 22.968], [3.782, 7.839, 21.39], [0.285, 10.37, 21.576], [9.031, 4.865, 17.878], [2.034, 2.632, 23.352], [7.281, 2.591, 21.392], [0.314, 8.826, 17.756], [9.127, 10.217, 17.558], [5.538, 7.881, 23.345], [7.285, 1.34, 22.976], [3.786, 10.366, 21.589], [2.035, 4.0, 21.876], [9.064, 3.507, 19.676], [0.009, 0.775, 18.488], [2.116, 3.704, 19.768], [9.847, 6.65, 14.56], [5.535, 9.253, 21.873], [9.034, 9.256, 21.862], [5.809, 10.4, 18.01], [0.357, 7.705, 15.895], [0.102, 3.522, 17.588], [3.786, 6.586, 22.973], [2.029, 7.884, 23.343], [9.028, 2.636, 23.354], [7.281, 7.841, 21.383], [0.258, 7.486, 19.296], [3.144, 8.659, 17.645], [9.036, 5.446, 23.396], [3.785, 5.115, 21.582], [5.035, 7.018, 14.974], [9.036, 7.886, 23.333], [5.487, 5.026, 17.973], [3.782, 2.587, 21.392], [2.034, 9.252, 21.868], [2.173, 1.247, 19.378], [8.918, 6.291, 19.42], [7.137, 6.283, 17.297], [5.584, 9.021, 19.566], [7.318, 7.621, 19.288], [9.037, 0.192, 23.393], [5.536, 5.44, 23.396], [9.011, 8.928, 19.699], [8.613, 4.285, 15.788], [7.158, 2.478, 19.37], [2.031, 0.189, 23.396], [5.587, 6.417, 19.482], [7.285, 5.118, 21.58], [0.288, 7.84, 21.379], [5.532, 2.632, 23.347], [9.034, 4.003, 21.877], [5.489, 3.811, 19.742], [5.278, 9.023, 16.502], [1.437, 1.11, 16.08], [3.7, 1.718, 14.721], [6.272, 1.294, 16.388], [0.27, 10.249, 10.473], [-0.232, 6.387, 17.319], [9.984, 4.894, 14.638], [5.876, 3.621, 15.589], [0.139, 2.395, 16.058], [3.88, 0.788, 17.54], [3.509, 7.975, 15.811], [1.847, 9.296, 15.698], [2.132, 6.795, 15.466], [6.459, 7.655, 15.986], [7.448, 2.69, 15.397], [7.518, 3.081, 13.479], [8.652, 9.678, 14.203], [3.79, 9.433, 14.358], [9.658, 9.442, 15.679], [4.602, 2.228, 16.213], [4.243, 6.516, 17.359], [8.973, 1.579, 16.371], [0.422, 3.427, 14.585], [2.55, 0.313, 14.503], [4.134, 3.471, 17.555]]}, "run_times": ["melt and quench of 2 cells with the learned potential PET-MAD, 64 runs (168 atoms): 3,096 to 5,842 s each on 4 vCPUs (AMD EPYC, Intel Xeon).", "r²SCAN relaxation, 127 runs (168 atoms): 116 to 860 s each on 16 vCPUs (AMD EPYC, Intel Xeon).", "HSE06 single point, 4 runs (168 atoms): 423 to 811 s each on 16 vCPUs (AMD EPYC, Intel Xeon)."]}